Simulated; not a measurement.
{"formula": "Ag7Te3S", "space_group": "Cm", "property": "electric field gradients and quadrupole couplings", "method": {"name": "r²SCAN", "program": "dft", "known_error": "In our tests on 74 crystals, 83 quadrupole couplings of various elements lay typically 10% from the measured ones, and within 25% four times in five, though small ones can be far off."}, "notes": ["The gradients are for atoms at rest. Vzz is the tensor's principal value of largest size. A coupling is the size of eQVzz/h, for the isotope's tabulated quadrupole moment Q (Stone, IAEA, INDC(NDS)-0833, 2021). A site's number counts its element's sites in the structure's order.", "Spin–orbit coupling is left out, which can move the gradients at and beside Te. In our tests it moved some heavy elements' by next to nothing, and Bi's in Bi₂Se₃ by over half."], "caution": "Some of these results are doubtful; see the notes after them.", "structure": {"cell": {"a": 9.805, "b": 9.021, "c": 7.504, "beta": 126.49}, "sites": [["Ag", "2a", 0, 0, 0], ["Ag", "2a", 0.2869, 0, 0.5891], ["Ag", "2a", 0.6353, 0, 0.138], ["Ag", "4b", 0.207, 0.2317, 0.016], ["Ag", "4b", 0.4255, 0.2792, 0.5367], ["Te", "2a", 0.6284, 0, 0.7557], ["Te", "4b", 0.0754, 0.2445, 0.2841], ["S", "2a", 0.1229, 0, 0.766]], "relaxed_in": "r²SCAN", "starting_structure": "a calculated one from the Alexandria database"}, "values": {"sites": {"Ag1": {"Vzz_1e21_V_per_m2": 2.76, "asymmetry": 0.18}, "Ag2": {"Vzz_1e21_V_per_m2": -5.63, "asymmetry": 0.04}, "Ag3": {"Vzz_1e21_V_per_m2": 11.2, "asymmetry": 0.01}, "Ag4": {"Vzz_1e21_V_per_m2": -3.45, "asymmetry": 0.27}, "Ag5": {"Vzz_1e21_V_per_m2": -6.37, "asymmetry": 0.68}, "Te1": {"Vzz_1e21_V_per_m2": 10.4, "asymmetry": 0.39}, "Te2": {"Vzz_1e21_V_per_m2": 10.5, "asymmetry": 0.97}, "S": {"Vzz_1e21_V_per_m2": -6.65, "asymmetry": 0.42, "Vzz_axis": "at 51° to its shortest bond (to Ag)", "isotope": "33S", "quadrupole_coupling_size_MHz": 11.2, "highest_NQR_line_MHz": 5.74}}}, "ground_state": {"method": "r²SCAN", "program": "dft", "energy_above_hull_meV_per_atom": 49, "magnetic_order": "none"}, "notes_on_the_results": {"notes": ["By Löwdin's projections, S's p orbital along the axis of Vzz holds 1.75 electrons, and the two across it 1.61 each on average. These counts move charge from anions to cations, so they compare only between sites with like neighbours, and to about 0.03 electron. In our tests an imbalance of under 0.2 electron followed the gradient poorly.", "At Ag1, Ag2, Ag3, Ag4, Ag5, Te1 and Te2, a coarser mesh of k-points may change the gradient by up to a quarter, or by 0.04 × 10²¹ V/m² where it is small.", "Where the asymmetry is near 1, Vzz's sign and axis say little."]}, "run_times": {"this_property": ["r²SCAN single point with electric field gradients, 2 runs (11 atoms): 22 s (360 k-points) and 38 s (800 k-points) on 16 vCPUs (AMD EPYC).", "r²SCAN single point (11 atoms, 360 k-points): 34 s on 16 vCPUs (AMD EPYC).", "Together these used 25 vCPU-minutes."]}}